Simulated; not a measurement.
{"formula": "C6H2PO2F5", "space_group": "P2_1", "property": "refractive index and optical absorption", "method": {"name": "r²SCAN+rVV10 by independent particles, moved to HSE06's gap, without excitons, local fields, phonons or spin–orbit coupling", "program": "dft", "known_error": "In our tests on three crystals of molecules or rare-gas atoms the refractive index was 6 to 9% too high, partly because their relaxed cells are denser than the measured ones."}, "notes": ["Local fields, which are strong in a molecule or a molecular ion, would lower the index most along its bonds, and can halve the birefringence, though they hardly changed a carbonate's.", "The onsets rest on HSE06's gap, which is too narrow in such crystals, and leave out excitons, which lower a real edge and so take back much of that error, or reverse it. In our two tests, that gap lay 0.3 and 0.4 eV above the measured edge of absorption.", "Coordinates of k are in the reciprocal axes of the conventional cell.", "The remaining notes are on the crystal's structure and ground state.", "In a crystal of molecules, the gap in r²SCAN+rVV10 was typically 35 to 45% narrower than by G₀W₀ in our tests."], "values": {"refractive_index_at_long_wavelengths": 1.66, "electronic_permittivity": 2.75, "refractive_index_at_589_nm": 1.69, "refractive_index_at_589_nm_by_polarisation": {"at 31° from c": 1.54, "along b": 1.73, "at 34° from a": 1.8}, "birefringence_at_long_wavelengths": 0.235, "birefringence_at_589_nm": 0.26, "abbe_number": 27, "onset_of_direct_absorption_at_1_per_μm_eV": 5.11, "onset_above_band_gap_eV": 0.07, "onset_of_direct_absorption_at_10_per_μm_eV": 5.11, "direct_absorption_at_589_nm_per_μm": 0, "efficiency_of_an_ideal_solar_cell_0.5_μm_thick_by_direct_absorption_percent": 0.0}, "structure": {"cell": {"a": 5.934, "b": 5.814, "c": 10.704, "beta": 93.9}, "sites": [["C", "2a", 0.0971, 0, 0.3838], ["C", "2a", 0.1105, 0.1921, 0.7899], ["C", "2a", 0.1014, 0.6468, 0.2688], ["C", "2a", 0.116, 0.5479, 0.671], ["C", "2a", 0.216, 0.3946, 0.7565], ["C", "2a", 0.2062, 0.7979, 0.3543], ["H", "2a", 0.1, 0.2289, 0.0557], ["H", "2a", 0.472, 0.0007, 0.8872], ["P", "2a", 0.2457, 0.0184, 0.9137], ["O", "2a", 0.1363, 0.7888, 0.9229], ["O", "2a", 0.2561, 0.1721, 0.0327], ["F", "2a", 0.1966, 0.1471, 0.4644], ["F", "2a", 0.2199, 0.7426, 0.643], ["F", "2a", 0.214, 0.455, 0.244], ["F", "2a", 0.42, 0.4458, 0.8088], ["F", "2a", 0.4102, 0.7513, 0.4072]], "relaxed_in": "r²SCAN+rVV10", "starting_structure": "a calculated one from the Materials Cloud three-dimensional crystals database, as copied in the data set Massive Atomic Diversity"}, "ground_state": {"method": "r²SCAN+rVV10", "program": "dft", "energy_above_hull_meV_per_atom": 462, "magnetic_order": "none"}, "notes_on_the_results": {"notes": ["Every transition is moved up by 0.89 eV, which makes the least direct gap 5.11 eV, as in HSE06. The band gap in HSE06 is 5.04 eV, and without phonons nothing is absorbed between the two.", "The transition across r²SCAN+rVV10's least direct gap, at a point near k = (0, 0.4, 0.22), is weak: its Kane energy 2|p|²/m is 0.90 eV, as a mean over polarisations. Several states lie at each end, and the Kane energy is summed over those at one end. The first transition at that point whose mean Kane energy is 1 eV or more lies 0.63 eV higher. But absorption is strong just above that gap, so the transition across the least direct gap doesn't describe the edge.", "The polarisations' onsets lie close together: their spread, from where one reaches 1 per μm to where all do, is 0.03 eV.", "Up to 12 eV, the mean ε₂, smoothed by 0.1 eV, has 6 peaks, of which the lowest in energy and the most prominent are 2.7 at 5.3 eV, 5.4 at 5.8 eV, 3.1 at 6.6 eV and 1.7 at 10.6 eV."]}, "run_times": {"this_property": ["HSE06 single point with band energies (32 atoms, 18 k-points, bands at 9 k-points): 38 s on 16 vCPUs (AMD EPYC).", "r²SCAN+rVV10 single point with independent-particle optics (32 atoms, 48 k-points, 24-point k-mesh for the optics, 163 bands, k·p interpolation between the k-points): 28 s on 16 vCPUs (AMD EPYC).", "r²SCAN+rVV10 single point with independent-particle optics (32 atoms, 48 k-points, 1 k-point for the optics, 52 empty bands): 23 s on 16 vCPUs (AMD EPYC).", "Together these used 24 vCPU-minutes."]}}